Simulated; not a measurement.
{"formula": "C13H14F2N6O2", "space_group": "P-1", "property": "spin–orbit splittings at the band edges", "method": {"name": "r²SCAN with spin–orbit coupling", "program": "dft", "known_error": "In our tests on 11 semiconductors with no atom heavier than tellurium, r²SCAN's split-off energies were typically 5% under the measured ones (in Carrier and Wei, arXiv:cond-mat/0403409), while its gaps are usually too narrow, and its spin splittings have had only one test against measurement (Sakano et al., arXiv:1205.3005)."}, "notes": ["The bands, and so the gap, were made self-consistent with spin–orbit coupling, with no atom moved.", "The crystal has an inversion, which with time reversal keeps every level twofold, so no band's spins are split.", "Coordinates of k are in the reciprocal axes of the conventional cell.", "The remaining notes are on the crystal's structure and ground state.", "In a crystal of molecules, the gap in r²SCAN+rVV10 was typically 35 to 45% narrower than by G₀W₀ in our tests."], "values": {"r²SCAN_gap_without_the_coupling_eV": 4.47, "r²SCAN_gap_with_the_coupling_eV": 4.47, "valence_top_at": "near k = (−0.38, 0.08, 0.33)", "conduction_bottom_at": "zone-boundary point k = (0, 0, 0.5)", "valence_spin_splitting_meV": 0, "valence_spin_splitting_coefficient_α_eV_Å": 0, "conduction_spin_splitting_meV": 0, "conduction_spin_splitting_coefficient_α_eV_Å": 0}, "structure": {"cell": {"a": 5.495, "b": 11.53, "c": 11.8, "alpha": 71.16, "beta": 78.07, "gamma": 85.63}, "sites": [["C", "2i", 0.0496, 0.3239, 0.0931], ["C", "2i", 0.0549, 0.9616, 0.6794], ["C", "2i", 0.0896, 0.6927, 0.0796], ["C", "2i", 0.1094, 0.2293, 0.8996], ["C", "2i", 0.1218, 0.6451, 0.983], ["C", "2i", 0.1485, 0.1809, 0.7914], ["C", "2i", 0.1645, 0.0395, 0.8387], ["C", "2i", 0.2293, 0.4465, 0.5966], ["C", "2i", 0.252, 0.2481, 0.0761], ["C", "2i", 0.2764, 0.2036, 0.9788], ["C", "2i", 0.3867, 0.2369, 0.7005], ["C", "2i", 0.4266, 0.5462, 0.6682], ["C", "2i", 0.4116, 0.8961, 0.6211], ["H", "2i", -0.0163, 0.0079, 0.8951], ["H", "2i", 0.0172, 0.7852, 0.3514], ["H", "2i", 0.0334, 0.8253, 0.527], ["H", "2i", 0.0651, 0.6895, 0.5356], ["H", "2i", 0.111, 0.4169, 0.5492], ["H", "2i", 0.1414, 0.0161, 0.3064], ["H", "2i", 0.2187, 0.6678, 0.1419], ["H", "2i", 0.2749, 0.5835, 0.9678], ["H", "2i", 0.3088, 0.006, 0.8922], ["H", "2i", 0.3847, 0.2231, 0.1363], ["H", "2i", 0.4048, 0.2105, 0.6181], ["H", "2i", 0.4366, 0.1461, 0.4267], ["H", "2i", 0.4477, 0.7921, 0.2602], ["H", "2i", 0.4968, 0.6213, 0.6875], ["O", "2i", 0.032, 0.2365, 0.5005], ["O", "2i", 0.0588, 0.7858, 0.2648], ["N", "2i", 0.1753, 0.906, 0.6014], ["N", "2i", 0.2128, 0.9842, 0.7421], ["N", "2i", 0.2584, 0.56, 0.5949], ["N", "2i", 0.3737, 0.3693, 0.6664], ["N", "2i", 0.444, 0.9428, 0.7054], ["N", "2i", 0.5014, 0.4322, 0.7141], ["F", "2i", 0.0228, 0.3687, 0.187], ["F", "2i", 0.4774, 0.1311, 0.9612]], "relaxed_in": "r²SCAN+rVV10", "starting_structure": "a measured one from the Crystallography Open Database"}, "ground_state": {"method": "r²SCAN+rVV10", "program": "dft", "energy_above_hull_meV_per_atom": 290, "magnetic_order": "none"}, "notes_on_the_results": {"notes": ["Without the coupling, neither edge is a threefold level that lies clear of the other bands, so no split-off energy is given.", "The remaining notes are on the crystal's structure and ground state.", "Its volume ends 6% smaller than in the measured structure from which it began. The calculation leaves out thermal and zero-point expansion."]}, "run_times": {"this_property": ["r²SCAN single point, 2 runs (74 atoms): 12 s (16 k-points) and 52 s (72 k-points) on 16 vCPUs (Intel Xeon).", "r²SCAN single point with band energies, 2 runs (74 atoms, 16 k-points): 30 s (bands at 86 k-points) and 31 s (bands at 38 k-points) on 16 vCPUs.", "r²SCAN+SOC single point with band energies (74 atoms, 16 k-points, with a search for the band edges over many further k-points): 61 s on 16 vCPUs (Intel Xeon).", "Together these used 50 vCPU-minutes."]}}